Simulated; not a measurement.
{"formula": "Mg2NiAu", "space_group": "P4/mmm", "property": "relaxed structure and formation energy", "method": {"name": "r²SCAN", "program": "dft", "known_error": "On magnetic metals in our tests, it missed measured formation enthalpies by 0.08 eV per atom and volumes by 2% on average. Its competing phases and elements may have used any of our builds. Put on one zero, their energies agreed within 0.13 meV per atom in nine of ten, but about one magnetic run in fifty ended in another state."}, "notes": ["A learned potential took the relaxation's first steps, and DFT finished it. No distortion of lower symmetry was looked for, except any that an order of spins or orbitals brings, so the crystal may be unstable against one.", "The values with spin–orbit coupling rest on a further run, with no atom moved and the spins started along c. All the others leave it out.", "The hull is built from a list of measured and predicted phases of these elements, in the same method. Most of those were relaxed by a learned potential and then loosely by DFT, which in a few left the potential's cell as it was.", "In our tests the cohesive energies of 22 transition metals missed by 0.4 eV per atom on average, and a compound carries its elements' errors in proportion.", "The states at the Fermi level are averaged over about 0.1 eV.", "The formation energy is relative to hcp Mg, ferromagnetic fcc Ni and fcc Au.", "Our list of phases has no other structure of this formula, so none was compared."], "caution": "Some of these results are doubtful; see the notes after them.", "values": {"formation_energy_eV_per_atom": -0.333, "energy_above_hull_meV_per_atom": 78, "cohesive_energy_eV_per_atom": 3.21, "band_gap_eV": 0.0, "states_at_fermi_level_per_eV_per_atom": 0.39, "unenhanced_sommerfeld_coefficient_mJ_per_K2_per_mol_of_atoms": 0.91, "density_g_per_cm3": 8.08, "volume_Å3_per_atom": 15.64, "magnetic_order": "antiferromagnetic", "kind_of_order_is_decided_in_this_method": false, "net_moment_μB_per_formula_unit": 0.0, "formation_energy_with_spin_orbit_eV_per_atom": -0.338, "band_gap_with_spin_orbit_eV": 0.0, "states_at_fermi_level_with_spin_orbit_per_eV_per_atom": 0.38, "dimensions_of_bonding": 3, "is_polar": false, "nearest_neighbours_Å": {"Mg–Ni": 2.66, "Mg–Au": 2.8}, "neighbours": {"Mg": "4 Ni at 2.66 Å, 4 Au at 2.80 Å and 5 Mg (1 at 2.95 and 4 at 3.13 Å)", "Ni": "8 Mg at 2.66 Å, 4 Ni at 3.13 Å and 2 Au at 3.20 Å", "Au": "8 Mg at 2.80 Å, 4 Au at 3.13 Å and 2 Ni at 3.20 Å"}, "lowest_mixture_of_other_formulas": [{"formula": "Mg5Au3", "space_group": "I4/mcm", "share_of_atoms": 0.5, "formation_energy_eV_per_atom": -0.542, "structure_is_from": "Alexandria"}, {"formula": "MgNi2", "space_group": "P6_3/mmc", "share_of_atoms": 0.375, "formation_energy_eV_per_atom": -0.167, "structure_is_from": "the Materials Project"}, {"formula": "MgAu", "space_group": "Pm-3m", "share_of_atoms": 0.125, "formation_energy_eV_per_atom": -0.61, "structure_is_from": "the Materials Project"}], "energy_above_that_mixture_meV_per_atom": 78}, "structure": {"cell": {"a": 3.126, "c": 6.4}, "sites": [["Mg", "2g", 0, 0, 0.2305], ["Ni", "1c", 0.5, 0.5, 0], ["Au", "1d", 0.5, 0.5, 0.5]], "relaxed_in": "r²SCAN", "before_relaxation": {"source": "a calculated one from the Alexandria database", "space_group": "P4/mmm", "cell": {"a": 3.218, "c": 6.227}, "sites": [["Mg", "2g", 0, 0, 0.231], ["Ni", "1c", 0.5, 0.5, 0], ["Au", "1d", 0.5, 0.5, 0.5]]}}, "notes_on_the_results": {"notes": ["The magnetic order is undecided, since the lowest states are too close to rank with confidence. DFT often gives a metal weak moments that the real one lacks, so this one's may not be real."]}, "run_times": {"relaxation_and_ground_state": ["The learned potential PET-OMat, first guess at the structure, which DFT may not use (4 atoms): 9 s on 4 vCPUs (AMD EPYC).", "r²SCAN single point, 10 runs: from 5 s (4 atoms, 486 k-points, light settings) to 34 s (8 atoms, 256 k-points, spin-polarised, light settings) on 4 vCPUs, summing to 2.1 min.", "r²SCAN single point (8 atoms, 1,734 k-points, spin-polarised): 17 s on 16 vCPUs (AMD EPYC).", "r²SCAN relaxation (4 atoms, 576 k-points, spin-polarised, 6 steps): 13 s on 4 vCPUs (AMD EPYC).", "r²SCAN relaxation, 3 runs (spin-polarised): from 21 s (4 atoms, 3,468 k-points, 6 steps) to 38 s (8 atoms, 1,734 k-points, 5 steps) on 16 vCPUs (AMD EPYC), summing to 83 s.", "r²SCAN single point with band energies (8 atoms, 1,734 k-points, bands at 198 k-points, spin-polarised): 26 s on 16 vCPUs (AMD EPYC).", "r²SCAN single point with density of states (8 atoms, 243 k-points, 1,944-point k-mesh for the density of states, spin-polarised): 14 s on 16 vCPUs (AMD EPYC).", "r²SCAN+SOC single point with density of states (8 atoms, 243 k-points, 1,944-point k-mesh for the density of states): 29 s on 16 vCPUs (AMD EPYC).", "Together these used 55 vCPU-minutes."]}}